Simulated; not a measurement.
{"formula": "La2MgIn", "space_group": "P4/mmm", "property": "Bader charges", "method": {"name": "r²SCAN, with Bader's analysis of the density", "program": "our DFT code", "known_error": "In our tests on over 100 crystals, our DFT code's and VASP's mean charges of an element differed by 0.01 e in the median, and by about 0.3 e at most, in perchlorates, where our DFT code's match a calculation with all the electrons."}, "notes": ["A Bader charge is not an oxidation state: in a salt it's usually smaller, and in an alloy it also counts how the atoms share the space.", "Our own script averages the atoms' charges, and gives any maximum of the density on a bond between two like atoms of a non-metal or metalloid to those atoms.", "Electrons between the atoms, as in an electride, count as an atom's unless the density has a maximum there."], "caution": "The crystal's structure or ground state is in some doubt; see the notes after the results.", "values": {"mean_charges_e": {"La": 0.96, "Mg": -0.32, "In": -1.61}, "mean_basin_volumes_Å3": {"La": 29.2, "Mg": 26.4, "In": 40.1}}, "structure": {"cell": {"a": 5.531, "c": 4.081}, "sites": [["La", "2e", 0, 0.5, 0.5], ["Mg", "1a", 0, 0, 0], ["In", "1c", 0.5, 0.5, 0]], "relaxed_in": "r²SCAN", "starting_structure": "a calculated one from the Open Quantum Materials Database"}, "ground_state": {"method": "r²SCAN", "program": "our DFT code", "energy_above_hull_meV_per_atom": 26, "magnetic_order": "antiferromagnetic", "kind_of_order_is_decided_in_this_method": false}, "notes_on_the_results": {"notes": ["The remaining notes are on the crystal's structure and ground state.", "Another structure of this formula, one built by analogy with a form of Pr₂MgIn, in space group Fm-3m, lies 15 meV per atom below the crystal.", "DFT often gives a metal weak moments that the real one lacks, so this one's may not be real."]}, "run_times": {"this_property": ["Our DFT code, r²SCAN single point with Bader charges (8 atoms, 810 k-points, spin-polarised): 33 s on 16 vCPUs (AMD EPYC)."]}}